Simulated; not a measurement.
{"formula": "LiBO2", "space_group": "P2_1/c", "property": "relaxed structure and ground state", "method": {"name": "r²SCAN", "program": "dft", "in_general": "The crystal is relaxed with density functional theory in a plane-wave PAW code, using r²SCAN, a meta-GGA functional, with spin. DFT starts from a learned potential's guess (PET-MAD or PET-OMat) where that lies near the starting structure, and from the starting structure too where the guess goes far. A few collinear magnetic orders are tried wherever a moment survives, and the relaxation keeps the starting symmetry unless such an order lowers it. All this is at 0 K, for perfectly ordered crystals, without zero-point energy, spin–orbit coupling, a Hubbard U or long-range dispersion forces."}, "values": {"volume_Å3_per_atom": 9.21, "density_g_per_cm3": 2.24, "formation_energy_eV_per_atom": -2.547, "cohesive_energy_eV_per_atom": 5.91, "band_gap_eV": 6.26, "least_direct_gap_eV": 6.26, "magnetic_order": "none"}, "structure": {"cell": {"a": 5.819, "b": 4.354, "c": 6.412, "beta": 114.88}, "sites": [["Li", "4e", 0.0654, 0.2123, 0.1546], ["B", "4e", 0.3751, 0.6756, 0.2271], ["O", "4e", 0.144, 0.724, 0.6819], ["O", "4e", 0.415, 0.1441, 0.7411]], "relaxed_in": "r²SCAN", "starting_structure": "a measured one from the Crystallography Open Database", "before_relaxation": {"space_group": "P2_1/c", "cell": {"a": 5.838, "b": 4.348, "c": 6.449, "beta": 115.12}, "sites": [["Li", "4e", 0.0678, 0.2131, 0.1563], ["B", "4e", 0.3767, 0.6735, 0.228], ["O", "4e", 0.1452, 0.7259, 0.6831], ["O", "4e", 0.4154, 0.145, 0.7408]]}}, "measured": ["Measured at an unlisted temperature: a = 5.838 Å, b = 4.348 Å, c = 6.449 Å and β = 115.12° (Zachariasen, Acta Crystallographica 17, 749, 1964; COD 2310701). The relaxed volume is 0.6% smaller. In the measured cell, the relaxed fractional coordinates put every atom within 0.02 Å of its measured place."], "notes_on_the_results": {"notes": ["Relaxed LiBO₂: space group P2_1/c, 16 atoms in the primitive cell, 9.21 Å³ per atom, 2.24 g/cm³", "Neighbours: Li has 5 O (4 at 1.93 to 1.98 and 1 at 2.49 Å). B has 3 O (1 at 1.32, 1 at 1.39 and 1 at 1.41 Å). O1 has 1 B at 1.32 Å and 4 Li (3 at 1.93 to 1.98 and 1 at 2.49 Å). O2 has 2 B at 1.39 and 1.41 Å (133° apart) and 1 Li at 1.97 Å. The shortest Li–Li distance is 2.58 Å and Li–B 2.61 Å.", "Formation energy: −2.547 eV per atom, from bcc Li (space group Im-3m), α-rhombohedral B (space group R-3m) and O₂ molecules.", "Cohesive energy: 5.91 eV per atom, from free atoms. The elements' own are Li 1.58, B 6.19, O 2.84.", "Magnetism: no moments survive from a start with parallel spins.", "Band gap (r²SCAN): 6.26 eV, direct, at Γ."]}, "run_times": {"this_calculation": ["r²SCAN single point, 2 runs (16 atoms): 6 s (72 k-points, spin-polarised) and 9 s (294 k-points) on 4 vCPUs (AMD EPYC 9R45).", "r²SCAN relaxation (16 atoms, 72 k-points, 6 steps): 7 s on 4 vCPUs (AMD EPYC 9R45).", "r²SCAN single point with band energies, 2 runs (16 atoms, 72 k-points): 7 s (bands at 5 k-points) and 11 s (bands at 128 k-points) on 4 vCPUs (Intel Xeon).", "Together these used 2.7 vCPU-minutes."]}}